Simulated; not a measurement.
{"formula": "RhIrAl4", "space_group": "C2/m", "property": "orbital make-up of the electronic states", "method": {"name": "r²SCAN, with Löwdin's projections of the states", "program": "our DFT code", "known_error": "In our tests on 61 crystals, our DFT code and VASP agreed within 0.05 eV on a centre and 1 point on a share nine times in ten, but another choice of orbitals often changes a share by 10 to 60% of itself, and typically moves a centre by 0.1 eV, or by 0.3 for an early metal's d and 0.7 for a metal's p."}, "notes": ["Our DFT code projects the states on free atoms' orbitals, made orthogonal by Löwdin's method, and our own script averages over energy, so counts and shares are approximate.", "A shell's centre is the mean energy of the middle 80% of its filled states, over all its element's atoms, and its marks are the means around their 10% and 90% points. Its count includes its share of the bonds, so a formally empty shell has one too.", "Energies are from the Fermi level, and states are counted down to −12 eV, or −17 for Al 3p. A shell may have gaps between its marks, so its centre is a mean and needn't be a level. Weight in a distant band can pull a mark far out, and the centre too.", "Densities of states are of both spins, and are converged to about 5%, except beside narrow peaks and in dips. Those at the Fermi level are averaged over about 0.1 eV, so beside a steep edge they take in its tail.", "The rest of the states lies in shells that aren't named, such as most elements' outer s, or in no orbital, as between the atoms. Most metals' empty p shells aren't projected on, so their neighbours' counts and shares take in part of that weight.", "These states are calculated without spin–orbit coupling, which would split Ir 5d."], "structure": {"cell": {"a": 8.582, "b": 3.559, "c": 5.835, "beta": 109.85}, "sites": [["Rh", "2a", 0, 0, 0], ["Ir", "2c", 0, 0, 0.5], ["Al", "4i", 0.3379, 0, 0.6696], ["Al", "4i", 0.3396, 0, 0.169]], "relaxed_in": "r²SCAN", "starting_structure": "a calculated one from the Alexandria database"}, "values": {"filled_shells": {"Rh 4d": {"electrons_per_atom": 8.4, "centre_eV": -3.41, "lower_mark_eV": -5.7, "upper_mark_eV": -1.7}, "Ir 5d": {"electrons_per_atom": 8.1, "centre_eV": -3.64, "lower_mark_eV": -6.1, "upper_mark_eV": -1.6}, "Al 3p": {"electrons_per_atom": 2.2, "centre_eV": -4.67, "lower_mark_eV": -8.9, "upper_mark_eV": -1.1}}, "states_at_the_fermi_level_per_eV_per_atom": 0.19, "mean_states_per_eV_per_atom_in_ranges_from_the_fermi_level": {"−1.5 to 0 eV": 0.33, "−0.3 to 0 eV": 0.2, "0 to 0.3 eV": 0.21, "0 to 1.5 eV": 0.22}, "shares_at_the_fermi_level_percent": {"Al 3p": 45, "Ir 5d": 24, "Rh 4d": 22, "the rest": 10}, "states_at_the_fermi_level_per_eV_per_atom_of_its_element": {"Rh 4d": 0.24, "Ir 5d": 0.26, "Al 3p": 0.13}}, "ground_state": {"method": "r²SCAN", "program": "our DFT code", "energy_above_hull_meV_per_atom": 63, "magnetic_order": "none"}, "notes_on_the_results": {"notes": ["Within 1.5 eV of the Fermi level the density of states, per eV and atom and averaged over about 0.1 eV, is highest (0.51) at −1.45 eV. Within 1.5 eV of the Fermi level it is lowest (0.15) at +1.00 eV."]}, "run_times": {"this_property": ["Our DFT code, r²SCAN single point with density of states (6 atoms, 847 k-points, 4,800-point k-mesh for the density of states): 18 s on 16 vCPUs (AMD EPYC)."]}}